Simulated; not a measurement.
{"formula": "C13H11CuN3O5S", "space_group": "P1", "property": "band gap", "method": {"name": "HSE06, without phonons or spin–orbit coupling", "program": "dft", "known_error": "In our tests on nine magnetic oxides of copper, HSE06's gap was always wider than the measured one, by 1.4 eV on average."}, "notes": ["The least direct gap is taken within one spin.", "Excitations within a partly filled d shell can absorb light far below this gap.", "Coordinates of k are in the reciprocal axes of the conventional cell.", "The remaining notes are on the crystal's structure and ground state.", "r²SCAN+rVV10 can choose the wrong magnetic order, or give one to a crystal that really has none."], "caution": "The crystal's structure or ground state is in some doubt; see the notes after the results.", "structure": {"cell": {"a": 7.573, "b": 9.22, "c": 10.814, "alpha": 106.62, "beta": 101.2, "gamma": 90.55}, "sites": [["Cu", "1a", -0.0007, 0.0004, -0.0023], ["Cu", "1a", 0.456, 0.3597, 0.8378], ["C", "1a", 0.0154, 0.3615, 0.3505], ["C", "1a", 0.0445, 0.2249, 0.2638], ["C", "1a", 0.1391, 0.5376, 0.9854], ["C", "1a", 0.2316, 0.9224, 0.659], ["C", "1a", 0.2371, 0.8877, 0.5265], ["C", "1a", 0.3049, 0.0628, 0.7422], ["C", "1a", 0.3125, 0.1046, 0.8868], ["C", "1a", 0.3144, 0.9948, 0.4813], ["C", "1a", 0.3833, 0.1336, 0.5705], ["C", "1a", 0.4065, 0.4478, 0.1585], ["C", "1a", 0.4198, 0.2946, 0.0894], ["C", "1a", 0.4484, 0.4993, 0.2958], ["C", "1a", 0.4803, 0.1968, 0.1649], ["C", "1a", 0.5064, 0.4003, 0.3684], ["C", "1a", 0.5235, 0.2495, 0.3013], ["C", "1a", 0.5976, 0.8183, 0.8484], ["C", "1a", 0.7545, 0.8404, 0.5394], ["C", "1a", 0.778, 0.9339, 0.4628], ["C", "1a", 0.7816, 0.8986, 0.6761], ["C", "1a", 0.8284, 0.2491, 0.9386], ["C", "1a", 0.8341, 0.086, 0.5259], ["C", "1a", 0.8331, 0.0534, 0.7409], ["C", "1a", 0.8558, 0.4326, 0.1651], ["C", "1a", 0.86, 0.1455, 0.6617], ["C", "1a", 0.8898, 0.2934, 0.0849], ["C", "1a", 0.9208, 0.4672, 0.3], ["O", "1a", 0.0339, 0.7601, 0.2436], ["O", "1a", 0.1115, 0.8981, 0.1283], ["O", "1a", 0.1884, 0.4622, 0.6874], ["O", "1a", 0.2556, 0.0097, 0.9342], ["O", "1a", 0.3207, 0.5934, 0.5889], ["O", "1a", 0.4822, 0.5576, 0.9731], ["O", "1a", 0.4816, 0.4713, 0.7095], ["O", "1a", 0.7495, 0.341, 0.8859], ["O", "1a", 0.8296, 0.8746, 0.1429], ["O", "1a", 0.9484, 0.797, 0.8691], ["N", "1a", 0.3254, 0.5104, 0.6608], ["N", "1a", 0.3786, 0.1661, 0.6982], ["N", "1a", 0.3845, 0.2463, 0.9521], ["N", "1a", 0.8668, 0.1075, 0.8781], ["N", "1a", 0.9836, 0.1924, 0.1339], ["N", "1a", 0.9875, 0.8426, 0.1728], ["H", "1a", 0.0669, 0.3851, 0.4555], ["H", "1a", 0.0514, 0.5534, 0.0561], ["H", "1a", 0.1084, 0.6151, 0.9259], ["H", "1a", 0.1195, 0.1391, 0.2973], ["H", "1a", 0.1299, 0.4204, 0.9239], ["H", "1a", 0.1741, 0.8433, 0.7], ["H", "1a", 0.1826, 0.7787, 0.4592], ["H", "1a", 0.3218, 0.9703, 0.3783], ["H", "1a", 0.4453, 0.2216, 0.5415], ["H", "1a", 0.4358, 0.618, 0.3451], ["H", "1a", 0.4946, 0.0791, 0.1154], ["H", "1a", 0.4724, 0.7971, 0.775], ["H", "1a", 0.5398, 0.4414, 0.4751], ["H", "1a", 0.5729, 0.1707, 0.3555], ["H", "1a", 0.5972, 0.7459, 0.9123], ["H", "1a", 0.6218, 0.9375, 0.905], ["H", "1a", 0.7166, 0.7202, 0.4947], ["H", "1a", 0.7587, 0.8884, 0.3565], ["H", "1a", 0.7814, 0.5107, 0.1202], ["H", "1a", 0.8605, 0.1599, 0.4686], ["H", "1a", 0.9035, 0.2641, 0.7081], ["H", "1a", 0.8997, 0.5764, 0.3647], ["S", "1a", 0.3641, 0.5901, 0.0771], ["S", "1a", 0.7754, 0.7615, 0.7622]], "relaxed_in": "r²SCAN+rVV10", "starting_structure": "a measured one from the Crystallography Open Database"}, "values": {"band_gap_eV": 3.52, "gap_type": "between opposite spins", "valence_top_at": "Γ", "conduction_bottom_at": "zone-boundary point k = (0, 0.5, −0.5)", "least_direct_gap_eV": 3.53, "least_direct_gap_at": "zone-boundary point k = (0, 0.5, −0.5)", "sizes_of_the_largest_moments_within_atomic_spheres_μB": {"Cu": 0.73}}, "ground_state": {"method": "r²SCAN+rVV10", "program": "dft", "energy_above_hull_meV_per_atom": 383, "band_gap_eV": 1.7, "magnetic_order": "ferrimagnetic", "kind_of_order_is_decided_in_this_method": false}, "notes_on_the_results": {"notes": ["The valence top is in the spin of the positive moments, and the conduction bottom in the other.", "The remaining notes are on the crystal's structure and ground state.", "The magnetic order is undecided, since the lowest states are too close to rank with confidence. Its opposed Cu moments are equal, as in an antiferromagnet, and it counts as ferrimagnetic only because no symmetry relates their sites."]}, "run_times": {"this_property": ["HSE06 single point with band energies (68 atoms, 12 k-points, bands at 7 k-points, spin-polarised): 1.9 min on 32 vCPUs (AMD EPYC)."]}}